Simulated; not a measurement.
{"property": "core-level binding energies and their shifts (XPS)", "surface": "bare α-Al₂O₃(0001)", "species": "TiI4 (titanium tetraiodide), adsorbed whole. Its Ti is bonded to 3 O of the surface; 3 of its I are each bonded to 1 Al of the surface.", "structure_from": "r²SCAN+rVV10 in our DFT code relaxed it, after a search with a learned potential. It's the lowest structure found in which the adsorbate stays whole, but the search also met a lower product of a reaction. In that functional it lies at -3.10 eV from the clean slab and the free adsorbate.", "series": ["Core levels after adsorption of compounds of Ti on bare α-Al₂O₃(0001), changing the ligands", "Core levels after adsorption of the compounds MI4 on bare α-Al₂O₃(0001), changing the central atom M", "Core levels after adsorption of TiI4 on bare oxides, changing the oxide", "Core levels after adsorption of TiI4 on α-Al₂O₃(0001), changing how the surface is ended"], "slab": "The slab was cut from the bulk crystal, with 4 Al–O₃–Al layers, of which the lowest is held. Its back is bare and relaxed. Here its cell has 56 Al, 84 O, Ti and 4 I in all, on 1.37 nm², which makes 0.73 of the added species per nm².", "definition": "A binding energy is the energy that takes one electron out of that atom's core shell, with the other electrons relaxed and the nuclei held, as in the main line of an X-ray photoelectron spectrum (XPS). It counts from the clean face's vacuum level, with the substrate's own lines held where they are on the clean face, as spectra are aligned in practice. A measured spectrum counts from the sample's Fermi level, and so lies several eV lower, so it's the distances between the lines here, the substrate's included, that compare with one. A shift is this line less the other, so that a positive one is a higher binding energy. Its initial-state part is the change in the depth of the shell's Kohn–Sham level without a hole, and its final-state part is the rest, which is negative where the hole is better screened. Satellites, multiplets and vibrations are left out.", "method": "Plane-wave PAW DFT in VASP 6.6.1, in r²SCAN, HSE06 and PBEsol, all on that one structure, with a cutoff of 450 eV, real-space projectors, Gaussian smearing of 0.05 eV, the Γ point, and the Coulomb kernel cut off across the vacuum. The PAW files are Al_GW, O, Ti_sv and I. Each energy is the difference of two self-consistent total energies, with and without the hole (ΔSCF). The hole is spherical and has no spin, and the rest of the core is frozen. The runs have no spin. The electron leaves the slab. Our own classical correction turns the thin slab, with a hole in every cell, into a thick solid with one hole. It treats the hole as a charge in a layered dielectric (after Komsa and Pasquarello, Phys. Rev. Lett. 110, 095505, 2013), whose permittivity is the slab's own answer to a field in r²SCAN. With a hole the bands' fillings are held, with few or no empty bands, so VASP's warnings of too few bands and of their order are expected. The energy is minimised until a step gains under 3 meV, or for at most 16 steps (twice, if those still gain over 30), in PBEsol from the ground state's orbitals, and then in each other functional from the last one's. That aims at the state which grows out of the ground state, though where the hole pulls an empty level down, electrons can drift into it. Charges are Bader's, from critic2, and count the hole's own. They're only a rough guide to a shift, since a hole makes its atom's basin swell, and the border between two atoms of one element moves easily. So a species' gain of Bader electrons overstates what the hole draws from the slab, most of all where its atom is bonded to the surface. A bond here is a distance within about 0.4 Å of the sum of two covalent radii.", "scale": "The calculation gives only differences, so each functional is made to match one measured line of each element, which no shift depends on: Ti 2p3/2 at 453.8 eV from the Fermi level in titanium (as given by the X-Ray Data Booklet), with HSE06 made to match r²SCAN on TiCl4 gas instead; I 3d5/2 at 627.56 eV in HI gas (as given by Beach, 1985); O 1s at 539.9 eV in H2O gas (as given by Ozaki et al., 2016); Al 2p3/2 at 72.7 eV from the Fermi level in aluminium (as given by Preobrajenski et al., 2021), with HSE06 made to match r²SCAN on AlCl3 gas instead. ", "known_errors": "Our lab check was on OH, water and small molecules on oxides, half of them on TiO₂. r²SCAN missed 14 measured shifts between two lines of one element in one sample by 0.30 eV on average, or 11% of their mean size (HSE06 by 0.31 eV and PBEsol by 0.29 eV), and by 1.1 at most, and had the right sign in 14 of the 14 of 0.2 eV or more. It missed 4 distances between lines of unlike elements by 0.34 eV on average, or 0.16% (HSE06 by 0.26 eV and PBEsol by 0.53 eV), and by 0.5 at most. That met our own marks. It had no case like this one, with such a species on this sort of substrate, so these values' errors may be larger. A transition metal's own line in a compound is less sure: r²SCAN missed 6 measured shifts of Ti, Cr, Fe and Co between gases by 0.45 eV on average, or 18% (HSE06 by 0.30 eV). The scale of Ti and Al is set in a metallic crystal, and carries over to other materials less well. On such scales r²SCAN's binding energies of gases were off from measurements by -0.1 to +0.1 eV for Sn, -1.2 to -0.3 eV for Ti, -1.1 to -0.3 eV for Cr, +0.3 to +0.4 eV for Fe and +0.2 to +0.9 eV for Co (at most 0.3%), and no other element was tested. A distance between such a line and another element's has that error too, and shifts between like compounds should be surer. On the molecules by which we chose the PAW files, r²SCAN's shifts differed on average from those of all-electron PySCF, whose whole core relaxes, by 0.09 eV for Ti (3%; 3 molecules; 0.10 eV in the final-state part alone), 0.05 eV for I (1%; 3 molecules; 0.32 eV in the final-state part alone), 0.03 eV for O (2%; 8 molecules; 0.05 eV in the final-state part alone) and 0.15 eV for Al (6%; 6 molecules; 0.09 eV in the final-state part alone). In tests on a few insulators and semiconductors, a line moved by 0.03 eV on average and 0.16 at most with the holes twice as far apart, at the same coverage (21 holes, in PBEsol); by 0.03 eV on average and 0.10 at most with a thicker slab (9 holes, in PBEsol); by 0.01 eV on average and 0.08 at most with a finer k-mesh (15 holes, in PBEsol); by 0.03 eV on average and 0.13 at most with a cutoff of 600 eV and exact projectors (9 holes, in r²SCAN). Between our thin slabs of one compound, the distance of the substrate's own lines from each other varies by up to about 0.4 eV (0.7 in SrTiO₃). No shift of a surface species from a free molecule was checked against measurements, and such a one also has the error of the face's vacuum level. The lines are for this coverage, and include the field of the species in the other cells. In three PBEsol tests outside metals, a quarter of the coverage moved a line by 0.14 to 0.37 eV, or 14 to 27% of the species' change to the vacuum level. A line also depends on its structure: bonds 0.02 Å shorter moved one molecule's Hf 4f by 0.22 eV.", "doubts_on_the_structure": ["It counts as whole, but has 2 I–Ti bonds stretched by over 18%, and so has gone part of the way to a reaction."], "substrate": {"about": "Its own lines are of a hole on one atom near the clean slab's middle, which is only 3 Å under its outermost atoms, moved by their initial-state shifts to the mean of that element's atoms there.", "binding_energy_eV": {"Al 2p3/2": {"r²SCAN": 78.69, "HSE06": 78.57, "PBEsol": 78.47}, "O 1s": {"r²SCAN": 535.34, "HSE06": 535.24, "PBEsol": 535.46}}, "electronic_permittivity_in_the_slab's_middle_in_r²SCAN": 3.2, "change_of_the_vacuum_level_from_the_clean_face's_in_r²SCAN_eV": 0.49}, "lines": [{"line": "Ti 2p3/2", "atom": "Ti1", "which_is": "Ti in TiI4, bonded to 4 I, and to 3 O of the surface", "atoms_like_it_with_itself": 1, "bond_lengths_ang": {"I": [2.73, 2.88, 3.07, 3.14], "surface O": [1.97, 1.98, 2.17]}, "height_over_the_clean_face's_outermost_heavy_atom_ang": 1.4, "doubt": "Its energy was slow to settle, probably as electrons drifted into a level that the hole pulls down. So every functional's value may include some or all of that transfer, and a measured line may be split, or lie higher. ", "binding_energy_eV": {"r²SCAN": 462.44, "HSE06": 462.61, "PBEsol": 462.09}, "shifts": [{"from": "free TiI4's Ti bonded to 4 I", "eV": {"r²SCAN": -0.7, "HSE06": -0.47, "PBEsol": -0.72}, "initial-state_part_in_r²SCAN_eV": 0.59, "final-state_part_in_r²SCAN_eV": -1.29}], "in_r²SCAN": {"bader_charge_without_and_with_the_hole_e": [1.96, 1.62], "species'_gain_of_bader_electrons_with_the_hole": 0.47, "correction_for_the_hole's_images_already_included_eV": 2.41}}, {"line": "I 3d5/2", "atom": "I2", "which_is": "I in TiI4, bonded to Ti, and to Al of the surface", "atoms_like_it_with_itself": 2, "bond_lengths_ang": {"Ti": [3.14], "surface Al": [2.61]}, "height_over_the_clean_face's_outermost_heavy_atom_ang": 2.8, "binding_energy_eV": {"r²SCAN": 624.47, "HSE06": 624.51, "PBEsol": 624.53}, "shifts": [{"from": "free TiI4's I bonded to Ti", "eV": {"r²SCAN": -1.68, "HSE06": -1.69, "PBEsol": -1.64}, "initial-state_part_in_r²SCAN_eV": -0.94, "final-state_part_in_r²SCAN_eV": -0.74}], "in_r²SCAN": {"bader_charge_without_and_with_the_hole_e": [-0.65, 0.01], "species'_gain_of_bader_electrons_with_the_hole": 0.22, "range_of_the_like_atoms'_initial-state_shifts_from_this_one_eV": [0.0, 0.17], "correction_for_the_hole's_images_already_included_eV": 2.46}}, {"line": "I 3d5/2", "atom": "I3", "which_is": "I in TiI4, bonded to Ti, and to Al of the surface", "atoms_like_it_with_itself": 1, "bond_lengths_ang": {"Ti": [2.88], "surface Al": [2.61]}, "height_over_the_clean_face's_outermost_heavy_atom_ang": 2.9, "binding_energy_eV": {"r²SCAN": 625.11, "HSE06": 625.19, "PBEsol": 625.14}, "shifts": [{"from": "free TiI4's I bonded to Ti", "eV": {"r²SCAN": -1.04, "HSE06": -1.02, "PBEsol": -1.03}, "initial-state_part_in_r²SCAN_eV": -0.36, "final-state_part_in_r²SCAN_eV": -0.68}], "in_r²SCAN": {"bader_charge_without_and_with_the_hole_e": [-0.61, 0.04], "species'_gain_of_bader_electrons_with_the_hole": 0.22, "correction_for_the_hole's_images_already_included_eV": 2.48}}, {"line": "I 3d5/2", "atom": "I4", "which_is": "I in TiI4, bonded to Ti", "atoms_like_it_with_itself": 1, "bond_lengths_ang": {"Ti": [2.73]}, "height_over_the_clean_face's_outermost_heavy_atom_ang": 2.8, "doubt": "Its energy was slow to settle, probably as electrons drifted into a level that the hole pulls down. So every functional's value may include some or all of that transfer, and a measured line may be split, or lie higher. ", "binding_energy_eV": {"r²SCAN": 624.02, "HSE06": 624.07, "PBEsol": 624.12}, "shifts": [{"from": "free TiI4's I bonded to Ti", "eV": {"r²SCAN": -2.13, "HSE06": -2.13, "PBEsol": -2.05}, "initial-state_part_in_r²SCAN_eV": -1.0, "final-state_part_in_r²SCAN_eV": -1.13}], "in_r²SCAN": {"bader_charge_without_and_with_the_hole_e": [-0.41, 0.09], "species'_gain_of_bader_electrons_with_the_hole": 0.25, "correction_for_the_hole's_images_already_included_eV": 2.46}}, {"line": "O 1s", "atom": "O5", "which_is": "surface O bonded to 3 Al, and to Ti of the species", "atoms_like_it_with_itself": 1, "bond_lengths_ang": {"Al": [1.8, 1.92, 2.0], "species Ti": [2.17]}, "height_over_the_clean_face's_outermost_heavy_atom_ang": 0.0, "binding_energy_eV": {"r²SCAN": 535.98, "HSE06": 535.95, "PBEsol": 536.07}, "shifts": [{"from": "the substrate's own line", "eV": {"r²SCAN": 0.64, "HSE06": 0.72, "PBEsol": 0.6}, "initial-state_part_in_r²SCAN_eV": 1.06, "final-state_part_in_r²SCAN_eV": -0.42}], "in_r²SCAN": {"bader_charge_without_and_with_the_hole_e": [-1.58, -0.95], "correction_for_the_hole's_images_already_included_eV": 2.31}}, {"line": "O 1s", "atom": "O6", "which_is": "surface O bonded to 3 Al, and to Ti of the species", "atoms_like_it_with_itself": 2, "bond_lengths_ang": {"Al": [1.83, 1.93, 2.09], "species Ti": [1.98]}, "height_over_the_clean_face's_outermost_heavy_atom_ang": 0.0, "binding_energy_eV": {"r²SCAN": 536.19, "HSE06": 536.17, "PBEsol": 536.26}, "shifts": [{"from": "the substrate's own line", "eV": {"r²SCAN": 0.85, "HSE06": 0.93, "PBEsol": 0.79}, "initial-state_part_in_r²SCAN_eV": 1.42, "final-state_part_in_r²SCAN_eV": -0.57}], "in_r²SCAN": {"bader_charge_without_and_with_the_hole_e": [-1.52, -0.94], "range_of_the_like_atoms'_initial-state_shifts_from_this_one_eV": [0.0, 0.16], "correction_for_the_hole's_images_already_included_eV": 2.33}}, {"line": "Al 2p3/2", "atom": "Al7", "which_is": "surface Al bonded to 3 O, and to I of the species", "atoms_like_it_with_itself": 3, "bond_lengths_ang": {"O": [1.7, 1.7, 1.83], "species I": [2.61]}, "height_over_the_clean_face's_outermost_heavy_atom_ang": 0.4, "binding_energy_eV": {"r²SCAN": 78.74, "HSE06": 78.71, "PBEsol": 78.59}, "shifts": [{"from": "the substrate's own line", "eV": {"r²SCAN": 0.05, "HSE06": 0.14, "PBEsol": 0.12}, "initial-state_part_in_r²SCAN_eV": 0.16, "final-state_part_in_r²SCAN_eV": -0.11}], "in_r²SCAN": {"bader_charge_without_and_with_the_hole_e": [2.43, 2.62], "range_of_the_like_atoms'_initial-state_shifts_from_this_one_eV": [-0.06, 0.1], "correction_for_the_hole's_images_already_included_eV": 2.33}}], "agreement_of_the_functionals": {"shifts_whose_sign_they_agree_on": 6, "shifts_whose_sign_they_disagree_on": 0, "other_shifts_within_0.1_eV_of_zero_in_one_or_more": 1, "their_mean_span": "0.11 eV, or 11% of the shifts' mean size"}, "clean_face's_top_atoms'_binding_energies_in_r²SCAN_eV": ["Al bonded to 3 O, 0.0 Å deep: 79.04", "O bonded to 3 Al, 0.1 Å deep: 535.48", "Al bonded to 6 O, 1.0 Å deep: 78.19", "Al bonded to 6 O, 1.3 Å deep: 78.65"], "structure": {"about": "In Å, with z along the outward normal. The atoms with lines are numbered, and the rest of the species and the slab's nearest atoms follow.", "cell_ang": [[12.576, 0.0, 0.0], [-6.288, 10.891, 0.0], [0.0, 0.0, 20.0]], "atoms": ["Ti1 0.00 0.00 0.00", "I2 2.14 1.86 1.34", "I3 -1.66 1.80 1.51", "I4 1.65 -1.63 1.44", "O5 -0.31 1.58 -1.45", "O6 1.34 -0.26 -1.43", "Al7 2.74 0.84 -0.98", "I -1.87 -1.99 1.41", "O 4.18 0.14 -1.54", "O 2.35 2.32 -1.72", "Al -1.91 2.30 -1.04", "Al 0.82 2.78 -2.44", "Al 1.70 -1.88 -2.41", "O -1.13 -0.77 -1.42", "Al -0.07 0.22 -2.90", "Al -1.04 -2.56 -0.99", "O 1.08 1.34 -3.74", "O 0.33 -1.38 -3.68", "O 2.80 -0.90 -3.66", "O -0.58 3.23 -3.66", "O 3.21 -2.29 -1.54", "O -1.65 0.63 -3.70", "O 0.42 4.27 -1.54", "O 0.53 -2.95 -1.57", "O -3.11 1.21 -1.59", "O 4.91 2.75 -1.56", "O -2.15 3.90 -1.56", "Al 5.32 1.22 -2.42", "Al 3.51 3.29 -2.75", "O 3.95 1.71 -3.74", "Al 4.40 -1.35 -2.67", "Al -2.76 -0.32 -2.43"]}, "run_times": ["the ground state of a slab in VASP, in PBEsol and then r²SCAN and then HSE06, with its answer to a field (145 atoms): 2,425 s on 16 vCPUs (Intel Xeon).", "a core hole of a slab in VASP, in PBEsol and then r²SCAN and then HSE06, 7 runs (145 atoms): 1,149 to 2,244 s each on 16 vCPUs (AMD EPYC, Intel Xeon)."]}